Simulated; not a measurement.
{"formula": "LiIn2PaSe4", "space_group": "P2/m", "property": "spin–orbit splittings at the band edges", "method": {"name": "r²SCAN with spin–orbit coupling", "program": "dft", "known_error": "In our tests on 11 semiconductors with no atom heavier than tellurium, r²SCAN's split-off energies were typically 5% under the measured ones (in Carrier and Wei, arXiv:cond-mat/0403409), while its gaps are usually too narrow, and its spin splittings have had only one test against measurement (Sakano et al., arXiv:1205.3005)."}, "notes": ["The bands, and so the gap, were made self-consistent with spin–orbit coupling, with no atom moved.", "The crystal has an inversion, which with time reversal keeps every level twofold, so no band's spins are split.", "Coordinates of k are in the reciprocal axes of the conventional cell.", "The remaining notes are on the crystal's structure and ground state.", "Few compounds of Pa have been made, so a missing competing phase is likelier than usual.", "The ground state's two gaps alone don't show whether spin–orbit coupling has inverted the bands.", "With spin–orbit coupling a gap in r²SCAN+rVV10 is usually too narrow, unless the bands are inverted, so it needn't be nearer the real one than the gap without."], "caution": "Some of these results are doubtful; see the notes after them.", "values": {"r²SCAN_gap_without_the_coupling_eV": 0.42, "r²SCAN_gap_with_the_coupling_eV": 0.26, "valence_top_at": "zone-boundary point k = (0, 0, 0.5)", "conduction_bottom_at": "zone-boundary point k = (0.5, 0.5, −0.5)", "valence_spin_splitting_meV": 0, "valence_spin_splitting_coefficient_α_eV_Å": 0, "conduction_spin_splitting_meV": 0, "conduction_spin_splitting_coefficient_α_eV_Å": 0}, "structure": {"cell": {"a": 6.746, "b": 4.158, "c": 7.951, "beta": 106.82}, "sites": [["Li", "1a", 0, 0, 0], ["In", "1f", 0, 0.5, 0.5], ["In", "1g", 0.5, 0, 0.5], ["Pa", "1e", 0.5, 0.5, 0], ["Se", "2m", 0.2651, 0, 0.7937], ["Se", "2n", 0.2524, 0.5, 0.2107]], "relaxed_in": "r²SCAN+rVV10", "starting_structure": "a calculated one from the Alexandria database"}, "ground_state": {"method": "r²SCAN+rVV10", "program": "dft", "energy_above_hull_meV_per_atom": 94, "magnetic_order": "none"}, "notes_on_the_results": {"notes": ["In so narrow a gap the coupling may have inverted the bands, which this calculation doesn't check.", "Without the coupling, neither edge is a threefold level that lies clear of the other bands, so no split-off energy is given.", "The remaining notes are on the crystal's structure and ground state.", "In r²SCAN+rVV10, a gap as narrow as this crystal's is often half the real one, or less."]}, "run_times": {"this_property": ["r²SCAN single point, 2 runs (8 atoms): 15 s (50 k-points) and 19 s (180 k-points) on 4 vCPUs (Intel Xeon).", "r²SCAN single point with band energies (8 atoms, 100 k-points, bands at 193 k-points): 12 s on 16 vCPUs (Intel Xeon).", "r²SCAN single point with band energies (8 atoms, 100 k-points, bands at 30 k-points): 19 s on 4 vCPUs (Intel Xeon).", "r²SCAN+SOC single point with band energies (8 atoms, 72 k-points, with a search for the band edges over many further k-points): 18 s on 16 vCPUs (Intel Xeon).", "Together these used 12 vCPU-minutes."]}}